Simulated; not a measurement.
{"formula": "CsMnInF6", "space_group": "Imma", "property": "relaxed structure and formation energy", "method": {"name": "r²SCAN+U (U = 1.7 eV on Mn)", "program": "dft", "known_error": "On oxides and halides with a U in our tests, it missed measured formation enthalpies by 0.03 eV per atom and volumes by 1% on average. Its competing phases and elements may have used any of our builds. Put on one zero, their energies agreed within 0.13 meV per atom in nine of ten, but about one magnetic run in fifty ended in another state."}, "notes": ["A learned potential took the relaxation's first steps, and DFT finished it. No distortion of lower symmetry was looked for, except any that an order of spins or orbitals brings, so the crystal may be unstable against one.", "The hull is built from a list of measured and predicted phases of these elements, in the same method. Most of those were relaxed by a learned potential and then loosely by DFT, which in a few left the potential's cell as it was.", "The energies of the metals with a U, and of O₂, F₂ and Cl₂, each have a shift that is fitted to measured formation enthalpies.", "In our tests on fluorides of Cr and Co, the method favoured the metal's higher valence by about 0.2 eV per metal atom, which bears on the energy above the hull.", "A label such as F1 counts that element's sites, in the structure's order.", "The formation energy is relative to bcc Cs, Mn's fitted energy, tetragonal In and F₂'s fitted energy.", "Our list of phases has no other structure of this formula, so none was compared.", "In our tests on five chlorides and bromides, the gap in r²SCAN with a U was up to 1.5 eV too narrow. We have tested no fluoride, whose gap may be several eV too narrow.", "r²SCAN+U can choose the wrong magnetic order, or give one to a crystal that really has none."], "structure": {"cell": {"a": 7.615, "b": 7.856, "c": 11.029}, "sites": [["Cs", "4e", 0, 0.25, 0.5964], ["Mn", "4c", 0.25, 0.25, 0.25], ["In", "4a", 0, 0, 0], ["F", "4e", 0, 0.25, 0.3197], ["F", "4e", 0, 0.25, 0.9302], ["F", "16j", 0.1982, 0.0539, 0.1209]], "relaxed_in": "r²SCAN+U (U = 1.7 eV on Mn)", "before_relaxation": {"source": "a calculated one from the Alexandria database", "space_group": "Imma", "cell": {"a": 7.742, "b": 7.976, "c": 11.157}, "sites": [["Cs", "4e", 0, 0.25, 0.6008], ["Mn", "4c", 0.25, 0.25, 0.25], ["In", "4a", 0, 0, 0], ["F", "4e", 0, 0.25, 0.3195], ["F", "4e", 0, 0.25, 0.9292], ["F", "16j", 0.1975, 0.0534, 0.1216]]}}, "values": {"formation_energy_eV_per_atom": -2.957, "energy_above_hull_meV_per_atom": 0, "band_gap_eV": 2.47, "gap_is_direct": false, "least_direct_gap_eV": 2.52, "density_g_per_cm3": 4.19, "volume_Å3_per_atom": 18.33, "magnetic_order": "antiferromagnetic", "kind_of_order_is_decided_in_this_method": true, "net_moment_μB_per_formula_unit": 0.0, "dimensions_of_bonding": 3, "is_polar": false, "nearest_neighbours_Å": {"Mn–F": 2.05, "In–F": 2.06, "Cs–F": 3.05}, "neighbours": {"Cs": "10 F at 3.05 to 3.68 Å [2 more F at 3.82 Å]", "Mn": "6 F (2 at 2.05 and 4 at 2.13 Å) [MnF₆ octahedron, angles 86 to 94°]", "In": "6 F (4 at 2.06 and 2 at 2.11 Å) [InF₆ octahedron, angles 86 to 94°]", "F1": "2 Mn at 2.05 Å (136° apart) and 1 Cs at 3.05 Å", "F2": "2 In at 2.11 Å (137° apart) and 1 Cs at 3.68 Å", "F3": "1 In at 2.06 Å, 1 Mn at 2.13 Å (In–F–Mn 136°) and 2 Cs at 3.32 and 3.66 Å"}, "shortest_distances_of_other_pairs_Å": {"Mn–Mn": 3.81, "Mn–In": 3.88, "In–In": 3.93}, "lowest_mixture_of_other_formulas": [{"formula": "Cs2In3F11", "space_group": "Cmcm", "share_of_atoms": 0.593, "formation_energy_eV_per_atom": -2.936, "structure_is_by_analogy": true}, {"formula": "MnF2", "space_group": "P4_2/mnm", "share_of_atoms": 0.222, "formation_energy_eV_per_atom": -2.953, "structure_is_from": "the Materials Project"}, {"formula": "CsMnF3", "space_group": "P6_3/mmc", "share_of_atoms": 0.185, "formation_energy_eV_per_atom": -3.022, "structure_is_from": "the Materials Project"}], "energy_above_that_mixture_meV_per_atom": -1}, "notes_on_the_results": {"notes": ["Through its 6 F, Mn shares corners with 2 Mn (Mn–F–Mn 136°) and 4 In. Through its 6 F, In shares corners with 4 Mn and 2 In (In–F–In 137°). That count leaves out Cs.", "The relaxed crystal is itself among the listed phases, one from Alexandria.", "Occupations of the d shells' natural orbitals, out of 1 for each spin, with U = 1.7 eV on Mn: Mn, majority 1.00 × 3, 0.99 × 2 and minority 0.08, 0.06, 0.03 × 2, 0.02.", "The band gap is indirect, from a point near k = (0.5, 0.25, 0.5) to Γ. The least direct gap lies at Γ. Here k is in the reciprocal axes of the conventional cell."]}, "run_times": {"relaxation_and_ground_state": ["The learned potential PET-OMat, first guess at the structure, which DFT may not use (18 atoms): 6 s on 4 vCPUs (AMD EPYC).", "r²SCAN+U single point, 8 runs (spin-polarised): from 15 s (18 atoms, 3×3×3 k-mesh, light settings) to 31 s (36 atoms, 12 k-points, light settings) on 4 vCPUs (Intel Xeon), summing to 2.9 min.", "r²SCAN+U single point, 5 runs (spin-polarised): from 12 s (18 atoms, 5×5×5 k-mesh) to 23 s (36 atoms, 16 k-points, light settings) on 16 vCPUs (Intel Xeon), summing to 86 s.", "r²SCAN+U relaxation (18 atoms, 3×3×3 k-mesh, spin-polarised, 5 steps): 15 s on 16 vCPUs (Intel Xeon).", "r²SCAN+U single point with band energies, 2 runs (18 atoms, 5×5×5 k-mesh, spin-polarised): 30 s (bands at 43 k-points) and 45 s (bands at 79 k-points) on 16 vCPUs (Intel Xeon).", "Together these used 59 vCPU-minutes."]}}